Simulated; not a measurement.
{"formula": "YPd7Te2", "space_group": "I4/mmm", "property": "Bader charges", "method": {"name": "r²SCAN, with Bader's analysis of the density", "program": "our DFT code", "known_error": "In our tests on over 100 crystals, our DFT code's and VASP's mean charges of an element differed by 0.01 e in the median, and by about 0.3 e at most, in perchlorates, where our DFT code's match a calculation with all the electrons."}, "notes": ["Sites are numbered by element in the order of the structure's list, and are given only where an element's atoms differ by 0.05 e or more.", "A Bader charge is not an oxidation state: in a salt it's usually smaller, and in an alloy it also counts how the atoms share the space.", "Our own script averages the atoms' charges, and gives any maximum of the density on a bond between two like atoms of a non-metal or metalloid to those atoms.", "Electrons between the atoms, as in an electride, count as an atom's unless the density has a maximum there.", "The values leave out spin–orbit coupling."], "structure": {"cell": {"a": 4.172, "c": 21.628}, "sites": [["Y", "2a", 0, 0, 0], ["Pd", "2b", 0, 0, 0.5], ["Pd", "4d", 0, 0.5, 0.25], ["Pd", "8g", 0, 0.5, 0.0929], ["Te", "4e", 0, 0, 0.3292]], "relaxed_in": "r²SCAN", "starting_structure": "a calculated one from the Alexandria database"}, "values": {"mean_charges_e": {"Y": 1.76, "Pd": -0.32, "Te": 0.25}, "charges_of_unlike_sites_e": {"Pd1": -0.54, "Pd2": -0.11, "Pd3": -0.37}, "mean_basin_volumes_Å3": {"Y": 13.3, "Pd": 19.0, "Te": 21.1}}, "ground_state": {"method": "r²SCAN", "program": "our DFT code", "energy_above_hull_meV_per_atom": 42, "magnetic_order": "none"}, "run_times": {"this_property": ["Our DFT code, r²SCAN single point with Bader charges (10 atoms, 576 k-points): 26 s on 4 vCPUs (AMD EPYC)."]}}